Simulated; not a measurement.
{"formula": "La7Ta3W4O30", "space_group": "P-1", "property": "electric field gradients and quadrupole couplings", "method": {"name": "r²SCAN", "program": "dft", "known_error": "In our tests on 74 crystals, 83 quadrupole couplings of various elements lay typically 10% from the measured ones, and within 25% four times in five, though small ones can be far off."}, "notes": ["The gradients are for atoms at rest. Vzz is the tensor's principal value of largest size. A coupling is the size of eQVzz/h, for the isotope's tabulated quadrupole moment Q (Stone, IAEA, INDC(NDS)-0833, 2021). A site's number counts its element's sites in the structure's order.", "Spin–orbit coupling is left out, which can move the gradients at and beside Ta and W. In our tests it moved some heavy elements' by next to nothing, and Bi's in Bi₂Se₃ by over half.", "We haven't compared a gradient at W1 and W2 with measurement, so the known error doesn't cover it.", "The remaining notes are on the crystal's structure and ground state.", "In a wide-gap oxide of Ti, V, Nb, Ta, Mo or W, the gap in r²SCAN is typically 0 to 15% below the measured edge of absorption, by our tests."], "caution": "Some of these results are doubtful; see the notes after them.", "structure": {"cell": {"a": 6.871, "b": 10.127, "c": 10.136, "alpha": 114.91, "beta": 103.21, "gamma": 102.78}, "sites": [["La", "1a", 0, 0, 0], ["La", "2i", 0.1239, 0.5688, 0.7671], ["La", "2i", 0.3593, 0.2355, 0.8089], ["La", "2i", 0.4526, 0.8157, 0.5708], ["Ta", "1d", 0.5, 0, 0], ["Ta", "2i", 0.1491, 0.7867, 0.1714], ["W", "2i", 0.0213, 0.1692, 0.3798], ["W", "2i", 0.3599, 0.3824, 0.2127], ["O", "2i", 0.0107, 0.9487, 0.2254], ["O", "2i", 0.0288, 0.6539, 0.5234], ["O", "2i", 0.0541, 0.3345, 0.79], ["O", "2i", 0.0734, 0.283, 0.0591], ["O", "2i", 0.2078, 0.9527, 0.6093], ["O", "2i", 0.2165, 0.8623, 0.8266], ["O", "2i", 0.2125, 0.2258, 0.2818], ["O", "2i", 0.2476, 0.2021, 0.5365], ["O", "2i", 0.2626, 0.655, 0.0419], ["O", "2i", 0.2896, 0.537, 0.3388], ["O", "2i", 0.3626, 0.9668, 0.1418], ["O", "2i", 0.3886, 0.8641, 0.3499], ["O", "2i", 0.3936, 0.1767, 0.0374], ["O", "2i", 0.4027, 0.6152, 0.6593], ["O", "2i", 0.4937, 0.5176, 0.864]], "relaxed_in": "r²SCAN", "starting_structure": "a calculated one from the Materials Project"}, "values": {"sites": {"La1": {"Vzz_1e21_V_per_m2": 11.5, "asymmetry": 0.4, "Vzz_axis": "at 88° to its shortest bond (to O)", "isotope": "139La", "quadrupole_coupling_size_MHz": 57.1, "highest_NQR_line_MHz": 12.0}, "La2": {"Vzz_1e21_V_per_m2": -9.97, "asymmetry": 0.95, "Vzz_axis": "at 34° to its shortest bond (to O)", "isotope": "139La", "quadrupole_coupling_size_MHz": 49.7, "highest_NQR_line_MHz": 9.61}, "La3": {"Vzz_1e21_V_per_m2": -10.9, "asymmetry": 0.52, "Vzz_axis": "towards a neighbouring O", "isotope": "139La", "quadrupole_coupling_size_MHz": 54.2, "highest_NQR_line_MHz": 11.3}, "La4": {"Vzz_1e21_V_per_m2": 12.4, "asymmetry": 0.58, "Vzz_axis": "at 66° to its shortest bond (to O)", "isotope": "139La", "quadrupole_coupling_size_MHz": 61.9, "highest_NQR_line_MHz": 12.8}, "Ta1": {"Vzz_1e21_V_per_m2": -14.8, "asymmetry": 0.39, "isotope": "181Ta", "quadrupole_coupling_size_MHz": 1137, "highest_NQR_line_MHz": 240}, "Ta2": {"Vzz_1e21_V_per_m2": -30.0, "asymmetry": 0.33, "isotope": "181Ta", "quadrupole_coupling_size_MHz": 2303, "highest_NQR_line_MHz": 488}, "W1": {"Vzz_1e21_V_per_m2": -24.1, "asymmetry": 0.79}, "W2": {"Vzz_1e21_V_per_m2": -31.6, "asymmetry": 0.32}, "O1": {"Vzz_1e21_V_per_m2": 3.91, "asymmetry": 0.42, "isotope": "17O", "quadrupole_coupling_size_MHz": 2.42, "highest_NQR_line_MHz": 0.704}, "O2": {"Vzz_1e21_V_per_m2": -2.48, "asymmetry": 0.84, "isotope": "17O", "quadrupole_coupling_size_MHz": 1.53, "highest_NQR_line_MHz": 0.416}, "O3": {"Vzz_1e21_V_per_m2": 1.16, "asymmetry": 0.72, "isotope": "17O", "quadrupole_coupling_size_MHz": 0.719, "highest_NQR_line_MHz": 0.199}, "O4": {"Vzz_1e21_V_per_m2": 4.0, "asymmetry": 0.27, "isotope": "17O", "quadrupole_coupling_size_MHz": 2.48, "highest_NQR_line_MHz": 0.733}, "O5": {"Vzz_1e21_V_per_m2": -1.66, "asymmetry": 0.83, "isotope": "17O", "quadrupole_coupling_size_MHz": 1.03, "highest_NQR_line_MHz": 0.279}, "O6": {"Vzz_1e21_V_per_m2": 3.27, "asymmetry": 0.48, "isotope": "17O", "quadrupole_coupling_size_MHz": 2.02, "highest_NQR_line_MHz": 0.583}, "O7": {"Vzz_1e21_V_per_m2": 4.7, "asymmetry": 0.22, "isotope": "17O", "quadrupole_coupling_size_MHz": 2.91, "highest_NQR_line_MHz": 0.864}, "O8": {"Vzz_1e21_V_per_m2": 0.76, "asymmetry": 0.96, "isotope": "17O", "quadrupole_coupling_size_MHz": 0.472, "highest_NQR_line_MHz": 0.126}, "O9": {"Vzz_1e21_V_per_m2": 0.56, "asymmetry": 0.55, "isotope": "17O", "quadrupole_coupling_size_MHz": 0.348, "highest_NQR_line_MHz": 0.099}, "O10": {"Vzz_1e21_V_per_m2": -0.98, "asymmetry": 0.65, "isotope": "17O", "quadrupole_coupling_size_MHz": 0.61, "highest_NQR_line_MHz": 0.171}, "O11": {"Vzz_1e21_V_per_m2": 2.02, "asymmetry": 0.85, "isotope": "17O", "quadrupole_coupling_size_MHz": 1.25, "highest_NQR_line_MHz": 0.338}, "O12": {"Vzz_1e21_V_per_m2": 2.03, "asymmetry": 0.79, "isotope": "17O", "quadrupole_coupling_size_MHz": 1.26, "highest_NQR_line_MHz": 0.344}, "O13": {"Vzz_1e21_V_per_m2": 3.4, "asymmetry": 0.6, "isotope": "17O", "quadrupole_coupling_size_MHz": 2.1, "highest_NQR_line_MHz": 0.595}, "O14": {"Vzz_1e21_V_per_m2": -1.76, "asymmetry": 0.85, "isotope": "17O", "quadrupole_coupling_size_MHz": 1.09, "highest_NQR_line_MHz": 0.295}, "O15": {"Vzz_1e21_V_per_m2": 1.76, "asymmetry": 0.87, "isotope": "17O", "quadrupole_coupling_size_MHz": 1.09, "highest_NQR_line_MHz": 0.294}}}, "ground_state": {"method": "r²SCAN", "program": "dft", "energy_above_hull_meV_per_atom": 0, "magnetic_order": "none"}, "notes_on_the_results": {"notes": ["Where the asymmetry is near 1, Vzz's sign and axis say little."]}, "run_times": {"this_property": ["r²SCAN single point with electric field gradients (44 atoms, 96 k-points): 49 s on 16 vCPUs (AMD EPYC)."]}}